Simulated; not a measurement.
{"formula": "Ba3Cr2O8", "space_group": "R-3m", "property": "relaxed structure and ground state", "method": {"name": "RPBE", "program": "dft", "in_general": "The crystal is relaxed with density functional theory in a plane-wave PAW code, using RPBE, a GGA functional, with spin. DFT starts from a learned potential's guess (PET-MAD or PET-OMat) where that lies near the starting structure, and from the starting structure too where the guess goes far. A few collinear magnetic orders are tried wherever a moment survives, and the relaxation keeps the starting symmetry unless such an order lowers it. All this is at 0 K, for perfectly ordered crystals, without zero-point energy, spin–orbit coupling, a Hubbard U or long-range dispersion forces.", "caveats": ["The ground state's runs didn't search the filling of the open d or f shell, so a state of lower energy, perhaps with a gap, may have been missed."]}, "caution": "Some of these results are doubtful; see the notes after them.", "structure": {"cell": {"a": 5.907, "c": 21.762}, "sites": [["Ba", "3a", 0, 0, 0], ["Ba", "6c", 0, 0, 0.2076], ["Cr", "6c", 0, 0, 0.4067], ["O", "6c", 0, 0, 0.3286], ["O", "18h", 0.1589, 0.8411, 0.5666]], "relaxed_in": "RPBE", "starting_structure": "a measured one from the Crystallography Open Database", "before_relaxation": {"space_group": "R-3m", "cell": {"a": 5.745, "c": 21.388}, "sites": [["Ba", "3a", 0, 0, 0], ["Ba", "6c", 0, 0, 0.2059], ["Cr", "6c", 0, 0, 0.407], ["O", "6c", 0, 0, 0.3287], ["O", "18h", 0.1617, 0.8383, 0.5654]]}}, "values": {"volume_Å3_per_atom": 16.86, "density_g_per_cm3": 4.88, "formation_energy_eV_per_atom": -2.383, "band_gap_eV": 0.0, "magnetic_order": "ferromagnetic", "net_spin_moment_μB_per_formula_unit": 2.0, "largest_atomic_spin_moment_μB": 0.74}, "measured": ["Measured at an unlisted temperature: a = 5.745 Å and c = 21.388 Å (Aczel et al., Acta Crystallographica E, 2007; COD 2216715). The relaxed volume is 7.6% larger. In the measured cell, the relaxed fractional coordinates put every atom within 0.04 Å of its measured place."], "notes_on_the_results": {"notes": ["Relaxed Ba₃Cr₂O₈: space group R-3m, 13 atoms in the primitive cell, 16.86 Å³ per atom, 4.88 g/cm³", "Neighbours: Ba1 has 12 O (6 at 2.82 and 6 at 3.41 Å). Ba2 has 10 O (1 at 2.63, 3 at 2.94 and 6 at 3.01 Å). Cr has 4 O (1 at 1.70 and 3 at 1.73 Å) [CrO₄ tetrahedron]. O1 has 1 Cr at 1.70 Å and 4 Ba (1 at 2.63 and 3 at 3.41 Å). O2 has 1 Cr at 1.73 Å and 4 Ba (1 at 2.82, 1 at 2.94 and 2 at 3.01 Å). The shortest Ba–Cr distance is 3.60 Å and Ba–Ba 3.85 Å.", "Formation energy: −2.383 eV per atom, from bcc Ba (space group Im-3m), antiferromagnetic bcc Cr (space group Im-3m) and O₂ molecules.", "Magnetism: ferromagnetic, with a net moment of 2.00 μB per formula unit (μ₀M = 0.106 T). The moments within atomic spheres, whose radii are about 0.4 of each atom's shortest bond and so grow with it, are Cr 0.74 μB.", "This is the lowest state found from 18 collinear starts. On the structure relaxed from parallel spins, rougher runs with fewer k-points give the states these energies in meV per Cr, by the share of Cr–Cr pairs that are opposed: parallel, 0; none at 4.06 Å and all at 4.67 Å, +8.4; all at 4.06 Å and none at 4.67 Å, +9.5; none at 4.06 Å and 2/3 at 4.67 Å, +13.5. With the full k-points, and relaxed only where that promised a gain, the best other state lies 8.2 meV per Cr higher. The list leaves out further states, from +13.6 up.", "The Cr ions lie on a symmetry axis with their d level partly filled. Uniform strains that split it led to no clearly lower state, but no run started from a Jahn–Teller distortion that alternates from ion to ion. So RPBE could have missed a gap that needs such a distortion, or an order of the orbitals or charges.", "Band gap (RPBE): none, so it is a metal. The density of states at the Fermi level, averaged over about 0.1 eV, is 0.96 per eV per atom. Its spin polarisation is 100%, in favour of the majority spin. It is a half-metal: the minority spin has a gap of 3.53 eV, with the Fermi level 2.71 eV above the gap's lower edge."]}, "run_times": {"this_calculation": ["RPBE single point, 18 runs: from 2 s (13 atoms, 108 k-points, light settings) to 20 s (13 atoms, 108 k-points, spin-polarised, light settings) on 4 vCPUs (AMD EPYC), summing to 2.9 min.", "RPBE single point, 8 runs (spin-polarised): from 5 s (26 atoms, 54 k-points, light settings) to 31 s (26 atoms, 392 k-points) on 16 vCPUs, summing to 91 s.", "RPBE relaxation, 3 runs (13 atoms, spin-polarised): from 26 s (196 k-points, 9 steps) to 95 s (420 k-points, 2 steps) on 16 vCPUs, summing to 3.1 min.", "RPBE single point with band energies, 3 runs (13 atoms, 784 k-points, spin-polarised): from 11 s (bands at 48 k-points) to 25 s (bands at 151 k-points) on 16 vCPUs (AMD EPYC), summing to 47 s.", "Together these used 98 vCPU-minutes."]}}